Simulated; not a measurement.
{"formula": "ZnInAsTe", "space_group": "R3m", "property": "core-level shift in X-ray photoemission", "of": {"line": "Te 3d", "reference": "NiTe₂, in space group 164"}, "method": {"name": "r²SCAN without spin–orbit coupling, with a core electron taken out of one atom in a supercell of 64 atoms, and the valence electrons relaxed (ΔSCF). Our own script subtracts the reference crystal's result", "program": "VASP 6.6.1, with our DFT code and pydefect 0.10.1 for a charged supercell's images", "known_error": "In our tests on 31 lines of mostly covalent crystals with a gap and no oxygen or halogen, it missed the measured shifts by 0.3 eV on average, usually too high, and by about 0.9 in diamond, AlN and ZnS, while in ionic oxides most shifts were about 1 eV too high."}, "notes": ["The hole leaves the supercell charged. The screening part includes a correction of +0.16 eV for its periodic images, with the electrons' permittivity of 10.0 to 10.3 that our DFT code gives in r²SCAN.", "Counted from the valence band's top, as the known error's measurements of such crystals are too, a shift tells as much of that top as of the atom's charge. Counted from the Fermi level, as most spectra are, the line would lie higher by up to that top's real distance from the conduction band. The top is r²SCAN's, whose error differs between kinds of state, so a small shift between two crystals with unlike tops may be the functional's.", "If the valence band's top is mainly of the p states of Te, spin–orbit coupling would raise it, and the shift with it, by tenths of an eV.", "A positive shift is a higher binding energy than the reference's. The initial-state part is from the level's depth in the ground state, and the screening part is positive where the hole is screened less well than in the reference. Satellites, vibrations and surfaces are left out.", "The level's depth is from the crystal's own cell, and the screening part from two runs of the supercell with the same settings, with the hole and without. There the hole's atom is a species of its own, and the others may have softer PAW files.", "The reference was calculated at its measured structure.", "The remaining notes are on the crystal's structure and ground state.", "Without spin–orbit coupling, a narrow gap in r²SCAN+rVV10 of a compound of Sb, Te, Hg or Tl can be too wide as well as too narrow.", "With spin–orbit coupling a gap in r²SCAN+rVV10 is usually too narrow, so it needn't be nearer the real one than the gap without."], "values": {"binding_energy_from_the_valence_band_top_eV": 572.39, "binding_energy_shift_eV": -0.23, "initial_state_part_eV": -1.12, "screening_part_eV": 0.89, "counted_from": "the valence band's top", "reference_counted_from": "the Fermi level"}, "structure": {"cell": {"a": 4.303, "c": 21.095}, "sites": [["Zn", "3a", 0, 0, 0], ["In", "3a", 0, 0, 0.4875], ["As", "3a", 0, 0, 0.1149], ["Te", "3a", 0, 0, 0.6227]], "relaxed_in": "r²SCAN+rVV10", "starting_structure": "a calculated one, made by putting other elements into a structure from the Materials Project or the Crystallography Open Database and relaxing it with the learned potential PET-OMat"}, "ground_state": {"method": "r²SCAN+rVV10", "program": "our DFT code", "energy_above_hull_meV_per_atom": 10, "magnetic_order": "none"}, "run_times": {"this_property": ["Our DFT code, r²SCAN DFPT permittivity and Born charges with their ground state (4 atoms, 256 k-points, 256-point k-mesh for the density and further k-points of its own for the field's response): 95 s on 4 vCPUs (AMD EPYC).", "pydefect, image-charge correction: 2 s on 4 vCPUs (Intel Xeon).", "Its runs, timed or not, include those on its reference."]}}